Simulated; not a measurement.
{"formula": "La4BiTeS2", "space_group": "Imma", "property": "plasma frequency and Fermi velocity", "method": {"name": "r²SCAN+rVV10", "program": "The DFT code and BoltzTraP2 26.3.1", "known_error": "In our tests on 28 metals, its plasma frequencies missed the measured ones by 13% in the median and were mostly too high, most of all in the magnets Fe and FeSn, at 1.7 and 2.6 times the measured."}, "notes": ["BoltzTraP2 interpolated the bands from 1331 irreducible k-points. The sums over the Fermi surface are at 300 K, without spin–orbit coupling. The plasma frequency is Drude's, unscreened. All electrons are taken to have one mean free path λ, which isn't calculated. Correlations that make electrons heavier are left out."], "structure": {"cell": {"a": 8.736, "b": 8.817, "c": 12.419}, "sites": [["La", "8h", 0, 0.0231, 0.7395], ["La", "8i", 0.229, 0.25, 0.5116], ["Bi", "4a", 0, 0, 0], ["Te", "4c", 0.25, 0.25, 0.25], ["S", "4b", 0, 0, 0.5], ["S", "4d", 0.25, 0.25, 0.75]], "relaxed_in": "r²SCAN+rVV10", "starting_structure": "a calculated one from the Alexandria database"}, "values": {"plasma_frequency_eV": 2.42, "rms_fermi_velocity_1e5_m_per_s": 3.6, "resistivity_times_mean_free_path_1e-16_ohm_m2": 33.9, "lowest_plasma_frequency_eV": 2.27, "highest_plasma_frequency_eV": 2.64, "resistivity_times_mean_free_path_along_best_axis_1e-16_ohm_m2": 28.1, "resistivity_times_mean_free_path_along_worst_axis_1e-16_ohm_m2": 38.8}, "ground_state": {"method": "r²SCAN+rVV10", "program": "dft", "energy_above_hull_meV_per_atom": 45, "magnetic_order": "none"}, "notes_on_the_results": {"notes": ["The plasma frequency is 2.64 eV along a, 2.34 along c and 2.27 along b, with a root mean square of 2.42. On their own k-mesh, these sums have 0.52 states per eV and atom at the Fermi level.", "The resistivity times λ is 28.1 × 10⁻¹⁶ Ω m² along a, 36.9 along c and 38.8 along b, with a harmonic mean of 33.9."]}, "run_times": {"this_property": ["r²SCAN+rVV10 single point with band energies, 10 runs (16 atoms, 5×5×5 k-mesh): from 17 s (bands at 38 k-points) to 82 s (bands at 512 k-points) on 16 vCPUs (AMD EPYC), summing to 9.7 min.", "BoltzTraP2, band interpolation and Boltzmann transport, 5 runs (16 atoms): from 2 s (6 bands, 38 irreducible k-points) to 8 s (7 bands, 1,331 irreducible k-points) on 4 vCPUs (Intel Xeon), summing to 18 s.", "Together these used 2.6 vCPU-hours."]}}